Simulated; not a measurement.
{"formula": "ZnSe", "space_group": "F-43m", "property": "the elastic constants, and the bulk, shear and Young's moduli", "method": {"name": "small strains, starting from the crystal as relaxed in r²SCAN+D4", "program": "our DFT code", "run_in": "r²SCAN+D4", "as_run": ["Our DFT code strained the relaxed crystal, in r²SCAN+D4."], "in_general": "The cell is strained slightly along each independent direction, its atoms are relaxed, and the elastic constants are read from the stresses, in the ground state's own method and magnetic order. The moduli are Hill's means for a dense polycrystal at 0 K. They say how a perfect crystal gives at first, and nothing of when it yields or breaks. Our DFT code, VASP or ABINIT gives the forces and stresses, and our own scripts fit the constants to them. Outside our DFT code they also relax the atoms, and they correct VASP's stress for its cutoff."}, "notes": ["Our DFT code strained the relaxed crystal, in r²SCAN+D4."], "structure": {"cell": {"a": 5.645}, "sites": [["Zn", "4a", 0, 0, 0], ["Se", "4c", 0.25, 0.25, 0.25]], "relaxed_in": "r²SCAN+D4", "starting_structure": "a measured one from the Crystallography Open Database"}, "values": {"bulk_modulus_in_GPa": 67, "shear_modulus_in_GPa": 30, "Young's_modulus_in_GPa": 79}, "notes_on_the_results": {"notes": ["Elastic constants in GPa (atoms relaxed under strains of about 1%): C₁₁ = 91.8, C₁₂ = 54.8, C₄₄ = 41.8.", "A polycrystal, by Hill's mean: bulk modulus 67.1 GPa, shear modulus 30.2 GPa, Young's modulus 78.7 GPa, Poisson's ratio 0.30.", "A scan of these strained cells with the program dftd4 found no sharp step in D4."]}, "run_times": {"this_calculation": ["Our DFT code, r²SCAN+D4 relaxation in a fixed cell for the elastic constants, 3 runs (2 atoms, 432 k-points): from 3 s (1 step) to 8 s (3 steps) on 4 vCPUs (Intel Xeon), summing to 18 s.", "dftd4, D4 dispersion coefficients under strain (2 atoms): 1 s on 4 vCPUs (AMD EPYC).", "Together these used 76 vCPU-seconds."]}}